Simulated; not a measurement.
{"formula": "ZnNi4O8", "space_group": "R-3m", "property": "electric field gradients and quadrupole couplings", "method": {"name": "r²SCAN+U (U = 2.4 eV on Ni)", "program": "our DFT code", "known_error": "In our tests on 74 crystals, none a known magnet or with a U, 83 quadrupole couplings lay typically 10% from the measured ones, but small ones can be far off, and in four salts with nearly degenerate d orbitals Fe's Mössbauer splittings were mostly 1.6 to 3 times too large."}, "notes": ["The gradients are for atoms at rest. Vzz is the tensor's principal value of largest size. A coupling is the size of eQVzz/h, for the isotope's tabulated quadrupole moment Q (Stone, IAEA, INDC(NDS)-0833, 2021). A site's number counts its element's sites in the structure's order.", "The gradients are those of the magnetic state, whose order, uneven filling of the orbitals or slight distortion can give a site a gradient or an asymmetry that the structure's symmetry forbids. Where it makes a site's atoms differ, the largest is given. An NQR line leaves out the hyperfine field of that order, which would split it.", "The remaining notes are on the crystal's structure and ground state.", "In our tests on oxides of divalent Mn or Ni, the gap in r²SCAN with a U was mostly too narrow, by up to 1.8 eV.", "r²SCAN+U can choose the wrong magnetic order, or give one to a crystal that really has none."], "caution": "Some of these results are doubtful; see the notes after them.", "values": {"sites": {"Zn": {"Vzz_1e21_V_per_m2": -3.92, "asymmetry": 0.01, "Vzz_axis": "along c", "isotope": "67Zn", "quadrupole_coupling_size_MHz": 11.6, "highest_NQR_line_MHz": 3.47}, "Ni1": {"Vzz_1e21_V_per_m2": 0.77, "asymmetry": 0.05, "isotope": "61Ni", "quadrupole_coupling_size_MHz": 3.02, "highest_NQR_line_MHz": 1.51}, "Ni2": {"Vzz_1e21_V_per_m2": 2.7, "asymmetry": 0.01, "isotope": "61Ni", "quadrupole_coupling_size_MHz": 10.6, "highest_NQR_line_MHz": 5.28}, "O1": {"Vzz_1e21_V_per_m2": -4.61, "asymmetry": 0.0, "isotope": "17O", "quadrupole_coupling_size_MHz": 2.86, "highest_NQR_line_MHz": 0.857}, "O2": {"Vzz_1e21_V_per_m2": -7.47, "asymmetry": 0.51, "isotope": "17O", "quadrupole_coupling_size_MHz": 4.63, "highest_NQR_line_MHz": 1.33}}}, "structure": {"cell": {"a": 5.654, "c": 14.815}, "sites": [["Zn", "3a", 0, 0, 0], ["Ni", "3b", 0, 0, 0.5], ["Ni", "9d", 0.5, 0, 0.5], ["O", "6c", 0, 0, 0.2305], ["O", "18h", 0.1539, 0.8461, 0.099]], "relaxed_in": "r²SCAN+U (U = 2.4 eV on Ni)", "starting_structure": "a calculated one from the Alexandria database"}, "ground_state": {"method": "r²SCAN+U", "program": "our DFT code", "energy_above_hull_meV_per_atom": 89, "magnetic_order": "antiferromagnetic"}, "notes_on_the_results": {"notes": ["The gradient at Ni1 and Ni2 is less sure than the known error says. In our repeats of gradients over 0.3 × 10²¹ V/m² that passed our other checks, our DFT code's and VASP's sizes differed by over a quarter at 17 of 48 sites of Ni and 12 of 44 of Ir, against 4% of all others.", "The remaining notes are on the crystal's structure and ground state.", "The electrons with a U may settle in several states, and this is the lowest that a search found in this cell."]}, "run_times": {"this_property": ["Our DFT code, r²SCAN+U single point with electric field gradients (26 atoms, 216 k-points, spin-polarised): 66 s on 16 vCPUs (AMD EPYC)."]}}